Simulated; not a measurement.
{"formula": "Y3Bi2As", "space_group": "I4/mmm", "property": "relaxed structure and formation energy", "method": {"name": "r²SCAN+rVV10", "program": "dft"}, "notes": ["A learned potential took the relaxation's first steps, and DFT finished it. No distortion of lower symmetry was looked for, except any that an order of spins or orbitals brings, so the crystal may be unstable against one.", "The values with spin–orbit coupling rest on a further run, with no atom moved. All the others leave it out.", "The hull is built from a list of measured and predicted phases of these elements, in the same method. Most of those were relaxed by a learned potential and then loosely by DFT, which in a few left the potential's cell as it was.", "In our tests the cohesive energies of 22 transition metals missed by 0.4 eV per atom on average, and a compound carries its elements' errors in proportion.", "Without spin–orbit coupling, which lowers free atoms of Tl, Pb, Bi and Po, the cohesive energy is too high.", "The states at the Fermi level are averaged over about 0.1 eV.", "A label such as Y1 counts that element's sites, in the structure's order.", "The formation energy is relative to hcp Y (ferromagnetic in r²SCAN+rVV10, unlike the real metal; the moments lower that metal by about 40 meV per Y atom), rhombohedral Bi and grey As.", "Our list of phases has no other structure of this formula, so none was compared."], "structure": {"cell": {"a": 4.345, "c": 18.38}, "sites": [["Y", "2a", 0, 0, 0], ["Y", "4e", 0, 0, 0.3434], ["Bi", "4e", 0, 0, 0.1689], ["As", "2b", 0, 0, 0.5]], "relaxed_in": "r²SCAN+rVV10", "before_relaxation": {"source": "a calculated one from the Alexandria database", "space_group": "I4/mmm", "cell": {"a": 4.371, "c": 18.507}, "sites": [["Y", "2a", 0, 0, 0], ["Y", "4e", 0, 0, 0.3445], ["Bi", "4e", 0, 0, 0.1696], ["As", "2b", 0, 0, 0.5]]}}, "values": {"formation_energy_eV_per_atom": -1.32, "energy_above_hull_meV_per_atom": 51, "cohesive_energy_eV_per_atom": 4.85, "band_gap_eV": 0.0, "states_at_fermi_level_per_eV_per_atom": 0.12, "unenhanced_sommerfeld_coefficient_mJ_per_K2_per_mol_of_atoms": 0.27, "density_g_per_cm3": 7.27, "volume_Å3_per_atom": 28.91, "magnetic_order": "none", "formation_energy_with_spin_orbit_eV_per_atom": -1.311, "band_gap_with_spin_orbit_eV": 0.0, "states_at_fermi_level_with_spin_orbit_per_eV_per_atom": 0.13, "dimensions_of_bonding": 3, "is_polar": false, "nearest_neighbours_Å": {"Y–As": 2.88, "Y–Bi": 3.08}, "neighbours": {"Y1": "4 As at 3.07 Å and 2 Bi at 3.10 Å", "Y2": "1 As at 2.88 Å and 5 Bi (4 at 3.08 and 1 at 3.21 Å)", "Bi": "6 Y (4 at 3.08, 1 at 3.10 and 1 at 3.21 Å) [octahedron, angles 86 to 94°]", "As": "6 Y (2 at 2.88 and 4 at 3.07 Å) [AsY₆ octahedron]"}, "lowest_mixture_of_other_formulas": [{"formula": "YBi", "space_group": "Fm-3m", "share_of_atoms": 0.667, "formation_energy_eV_per_atom": -1.141, "structure_is_from": "the Materials Project"}, {"formula": "YAs", "space_group": "Fm-3m", "share_of_atoms": 0.333, "formation_energy_eV_per_atom": -1.831, "structure_is_from": "the Materials Project"}], "energy_above_that_mixture_meV_per_atom": 51}, "notes_on_the_results": {"notes": ["Through its 4 As, Y1 shares edges with 4 Y, and corners with 12 Y (Y–As–Y 90 to 180°). Through its 1 As, Y2 shares corners with 5 Y (Y–As–Y 90 to 180°). That count leaves out Bi.", "No lower state came from starting with parallel spins.", "Its electrons could fill whole bands, but these overlap the next by at least 0.75 eV."], "on_the_method": {"known_error": "On compounds with a large volume per atom in our tests, it missed measured formation enthalpies by 0.06 eV per atom and volumes by 1.7% on average. Its competing phases and elements may have used any of our builds. Put on one zero, their energies agreed within 0.13 meV per atom in nine of ten, but about one magnetic run in fifty ended in another state."}}, "run_times": {"relaxation_and_ground_state": ["The learned potential PET-MAD, first guess at the structure, which DFT may not use (6 atoms): 15 s on 4 vCPUs (Intel Xeon).", "r²SCAN+rVV10 single point, 5 runs (6 atoms): from 5 s (243 k-points, light settings) to 9 s (512 k-points) on 4 vCPUs (AMD EPYC), summing to 36 s.", "r²SCAN+rVV10 relaxation (6 atoms, 243 k-points, 5 steps): 13 s on 4 vCPUs (AMD EPYC).", "r²SCAN+rVV10 single point with band energies (6 atoms, 243 k-points, bands at 127 k-points): 6 s on 16 vCPUs (AMD EPYC).", "r²SCAN+rVV10 single point with density of states (6 atoms, 147 k-points, 1,176-point k-mesh for the density of states): 10 s on 4 vCPUs (AMD EPYC).", "r²SCAN+rVV10+SOC single point with density of states (6 atoms, 147 k-points, 1,176-point k-mesh for the density of states): 16 s on 16 vCPUs (Intel Xeon).", "Together these used 11 vCPU-minutes."]}}